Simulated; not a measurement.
{"formula": "Ta0.25Nb0.75ON", "space_group": "P2_1/c", "property": "random alloy", "of": {"alloy": "Ta1-xNbxON", "x": 0.75}, "method": {"name": "r²SCAN on a special quasirandom cell of 120 atoms, at 0 K and without the entropy of mixing; the gap is HSE06's without spin–orbit coupling, self-consistent on one k-point, plus what a dense mesh adds in the end members, and with degenerate band edges averaged", "program": "The DFT code, and icet 4.0 for the arrangement", "known_error": "In our tests on 25 oxides of early transition metals to which it gave 2 to 4 eV, HSE06 missed the measured gap, mostly an edge of absorption, by 0.4 eV on average, and was usually too wide; in 15 alloys, mostly of tetrahedral semiconductors, its bowing was 0.2 eV off on average."}, "notes": ["A point with no name holds a band edge of an end member, and in the alloy may lie on a valley's slope.", "The distances are means over each shared site's 7 nearest atoms.", "The formation energy is relative to bcc Nb, bcc Ta, O₂ molecules and N₂ molecules.", "Coordinates of k are in the reciprocal axes of the conventional cell."], "values": {"band_gap_eV": 2.8, "band_gap_with_spin_orbit_eV": 2.8, "gap_type": "indirect", "valence_top_at": "near k = (0, 0.29, 0)", "conduction_bottom_at": "zone-boundary point k = (0.5, 0, 0)", "least_direct_gap_eV": 2.96, "gaps_to_the_conduction_edge_at_other_points_eV": {"Γ": 2.93, "near k = (0.42, 0.15, 0.4)": 3.14}, "bowing_at_this_x_eV": 0.29, "end_members_gaps_in_this_structure_eV": {"TaON": 3.15, "NbON": 2.76}, "mixing_energy_meV_per_atom": 0.1, "interaction_parameter_eV_per_shared_site": 0.001, "formation_energy_eV_per_atom": -2.036, "density_g_per_cm3": 7.49, "volume_Å3_per_atom": 10.7, "volume_above_vegards_law_percent": 0.0, "mean_nearest_neighbour_distances_Å": {"Ta–O": 2.07, "Ta–N": 2.11, "Nb–O": 2.08, "Nb–N": 2.11}}, "structure": {"cell": {"a": 4.979, "b": 5.039, "c": 5.194, "beta": 99.69}, "sites": [[{"Ta": 0.25, "Nb": 0.75}, "4e", 0.2073, 0.0475, 0.2814], ["O", "4e", 0.4389, 0.177, 0.6512], ["N", "4e", 0.0551, 0.7448, 0.5241]], "relaxed_in": "r²SCAN", "starting_structure": "one between the relaxed TaON and NbON, both begun in the structure of TaON, which is a measured one from the Crystallography Open Database"}, "ground_state": {"method": "r²SCAN", "program": "dft", "energy_above_hull_meV_per_atom": 0}, "notes_on_the_results": {"notes": ["The structure is the supercell's average, in TaON's symmetry, and the atoms lie up to 0.02 Å from its sites. A learned potential took the relaxation's first steps, and DFT finished it."]}, "run_times": {"this_property": ["r²SCAN single point, 3 runs (12 atoms): from 3 s (48 k-points) to 9 s (80 k-points, spin-polarised) on 4 vCPUs, summing to 20 s.", "r²SCAN relaxation (12 atoms, 80 k-points, 8 steps): 11 s on 4 vCPUs (AMD EPYC 9R45).", "r²SCAN single point with band energies, 2 runs (12 atoms, 80 k-points): 6 s (bands at 30 k-points) and 11 s (bands at 162 k-points) on 4 vCPUs (AMD EPYC 9R45).", "r²SCAN+SOC single point with band energies (12 atoms, 48 k-points, bands at 12 k-points): 5 s on 16 vCPUs (AMD EPYC).", "The learned potential PET-MAD, first guess at the structure, which DFT may not use (12 atoms): 11 s on 4 vCPUs (AMD EPYC).", "r²SCAN single point, 4 runs (12 atoms): from 8 s (80 k-points) to 15 s (80 k-points, spin-polarised) on 4 vCPUs (Intel Xeon), summing to 44 s.", "r²SCAN relaxation (12 atoms, 80 k-points, 8 steps): 19 s on 4 vCPUs (Intel Xeon).", "r²SCAN relaxation (120 atoms, 2×2×2 k-mesh, 6 steps): 84 s on 16 vCPUs (Intel Xeon).", "r²SCAN single point with band energies, 2 runs: 6 s (12 atoms, 80 k-points, bands at 162 k-points) and 42 s (120 atoms, 1 k-point, bands at 7 k-points) on 16 vCPUs (Intel Xeon).", "r²SCAN single point with band energies, 4 runs (12 atoms): from 4 s (10 k-points, bands at 6 k-points) to 9 s (80 k-points, bands at 29 k-points) on 4 vCPUs (Intel Xeon), summing to 25 s.", "The learned potential PET-MAD, relaxations of the shaken end members, with the choice of their supercell (120 atoms): 55 s on 4 vCPUs (AMD EPYC).", "HSE06 single point with band energies, 4 runs (12 atoms, bands at 6 k-points): from 16 s (80 k-points) to 21 s (10 k-points) on 16 vCPUs (Intel Xeon), summing to 71 s.", "icet and the learned potential PET-MAD, search for a special quasirandom structure, and its relaxation to start DFT from (120 atoms): 26 s on 4 vCPUs (AMD EPYC).", "r²SCAN+SOC single point with band energies, 2 runs (12 atoms, 10 k-points, bands at 6 k-points): 12 s each on 4 vCPUs (Intel Xeon).", "HSE06 single point with unfolded bands (120 atoms, 1 k-point, bands at 6 k-points): 38 min on 16 vCPUs (Intel Xeon).", "Together these used 11 vCPU-hours.", "Of these, the runs added for a random alloy's supercell (methods run: r²SCAN, a learned potential, HSE06, r²SCAN+SOC) used 11 vCPU-hours.", "A calculation may also rest on runs that weren't added for it.", "Its runs, timed or not, include those on its pure end members."]}}